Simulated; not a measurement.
{"formula": "PdCr(NH3)4O4", "space_group": "I4_1/amd", "property": "band gap", "method": {"name": "HSE06, without phonons or spin–orbit coupling, but for the values that name the coupling", "program": "dft", "known_error": "In our tests on crystals of molecules or rare-gas atoms, HSE06's gap was 2 to 4.6 eV narrower than our G₀W₀'s and 3.8 narrower than one measured band gap, though 0.3 above one edge of absorption."}, "notes": ["If this gap lies between the filled and the empty d levels of Pd, excitations within that shell can absorb light far below it.", "HSE06's band edges were sought on its k-mesh, at points where the ground state's bands lie at or near their edges, and where its own levels pointed to a narrower gap. So a place that symmetry doesn't fix is usually taken from those bands, and is only rough.", "Coordinates of k are in the reciprocal axes of the conventional cell."], "structure": {"origin_choice": 2, "cell": {"a": 7.256, "c": 15.15}, "sites": [["Pd", "4a", 0, 0.75, 0.125], ["Cr", "4b", 0, 0.25, 0.375], ["O", "16h", 0, 0.0646, 0.3127], ["N", "16h", 0, 0.031, 0.1265], ["H", "16h", 0, 0.0674, 0.1922], ["H", "32i", 0.1142, 0.0889, 0.0977]], "relaxed_in": "r²SCAN+rVV10", "starting_structure": "a measured one from the Crystallography Open Database"}, "values": {"band_gap_eV": 4.04, "gap_type": "indirect", "valence_top_at": "zone-boundary point k = (0.5, 0.5, 0.5)", "conduction_bottom_at": "near k = (0, 0, 0.55)", "least_direct_gap_eV": 4.08, "least_direct_gap_at": "Γ", "band_gap_with_spin_orbit_eV": 3.98}, "ground_state": {"method": "r²SCAN+rVV10", "program": "dft", "energy_above_hull_meV_per_atom": 60, "band_gap_eV": 2.7, "magnetic_order": "none"}, "notes_on_the_results": {"notes": ["The gap with spin–orbit coupling is HSE06's, less the 0.06 eV that the coupling takes from the gap in r²SCAN on this structure."]}, "run_times": {"this_property": ["HSE06 single point with band energies (44 atoms, 32 k-points, bands at 4 k-points): 31 s on 16 vCPUs (AMD EPYC).", "r²SCAN single point (44 atoms, 32 k-points): 14 s on 4 vCPUs (AMD EPYC).", "r²SCAN single point (44 atoms, 5×5×5 k-mesh): 10 s on 16 vCPUs (AMD EPYC).", "r²SCAN single point with band energies, 2 runs (44 atoms, 32 k-points): 8 s (bands at 26 k-points) and 12 s (bands at 42 k-points) on 16 vCPUs (AMD EPYC).", "r²SCAN+SOC single point with band energies (44 atoms, 32 k-points, with a search for the band edges over many further k-points): 23 s on 16 vCPUs (AMD EPYC).", "Together these used 23 vCPU-minutes.", "Of these, the runs added for a study of the band edges with spin–orbit coupling (methods run: r²SCAN, r²SCAN+SOC) used 15 vCPU-minutes.", "A calculation may also rest on runs that weren't added for it."]}}